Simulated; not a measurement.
{"formula": "GdSeF", "space_group": "P4/nmm", "property": "refractive index and optical absorption", "method": {"name": "r²SCAN by independent particles, moved to HSE06's gap, without excitons, local fields, phonons or spin–orbit coupling", "program": "dft", "known_error": "We have no test on magnets, and in our tests on 54 other crystals with direct gaps over 1.2 eV, it missed the refractive index measured below the gap by 3% on average."}, "notes": ["In a magnet one shift for all transitions is crude, and those within an ion's own shell, which colour many such crystals, are missing. r²SCAN misplaces the f levels of Gd, so the transitions from or to them are unreliable.", "The onsets share the error of HSE06's gap. In our tests on 150 semiconductors to which it gave 1 to 4 eV, HSE06 missed the measured gap by 0.3 eV on average, and was up to about 1 eV too narrow in ionic ones.", "The remaining notes are on the crystal's structure and ground state.", "The gap in r²SCAN is typically 20 to 30% too narrow, by our tests.", "r²SCAN can choose the wrong magnetic order, or give one to a crystal that really has none."], "caution": "Some of these results are doubtful; see the notes after them.", "values": {"refractive_index_at_long_wavelengths": 2.52, "electronic_permittivity": 6.33, "refractive_index_at_589_nm": 2.75, "refractive_index_at_589_nm_by_polarisation": {"across c": 2.86, "along c": 2.51}, "birefringence_at_long_wavelengths": 0.22, "birefringence_at_589_nm": 0.354, "abbe_number": null, "onset_of_direct_absorption_at_1_per_μm_eV": 2.24, "onset_above_band_gap_eV": 0.42, "onset_of_direct_absorption_at_10_per_μm_eV": 2.86, "direct_absorption_at_589_nm_per_μm": 0.48, "efficiency_of_an_ideal_solar_cell_0.5_μm_thick_by_direct_absorption_percent": 16.0}, "structure": {"origin_choice": 2, "cell": {"a": 3.933, "c": 7.102}, "sites": [["Gd", "2c", 0.25, 0.25, 0.2167], ["Se", "2c", 0.25, 0.25, 0.6458], ["F", "2a", 0.75, 0.25, 0]], "relaxed_in": "r²SCAN", "starting_structure": "a calculated one, made by putting other elements into a structure from the Materials Project or the Crystallography Open Database and relaxing it with the learned potential PET-OMat"}, "ground_state": {"method": "r²SCAN", "program": "dft", "energy_above_hull_meV_per_atom": 0, "magnetic_order": "antiferromagnetic"}, "notes_on_the_results": {"notes": ["Every transition is moved up by 0.37 eV, which makes the least direct gap 1.82 eV, as in HSE06. That is also its band gap.", "The transition across r²SCAN's least direct gap is forbidden or nearly so: its Kane energy 2|p|²/m is under 0.01 eV. The first transition at that point whose mean Kane energy is 1 eV or more lies 1.69 eV higher.", "Direct absorption that is under 1 per μm, but can still matter in a thick piece, begins at the least direct gap of 1.82 eV.", "Some polarisation reaches 1 per μm at 2.18 eV, and at 2.65 eV all of them do, a spread of 0.47 eV. By axis, it is first reached at 2.19 eV across c and 2.65 eV along c.", "Up to 9 eV, the mean ε₂, smoothed by 0.1 eV, has peaks of 2.3 at 3.0 eV and 12 at 5.9 eV.", "Light of 589 nm lies above the direct gap, so the index there is the real part of a complex one, which we haven't tested and which can change fast with the wavelength. The mean index rises by 0.2133 from 656 to 486 nm, for an Abbe number of 8.2, which doesn't count, since the crystal absorbs at or near those wavelengths.", "Sunlight (AM1.5G) offers 19.1 mA/cm² above the band gap of 1.82 eV, of which a film 500 nm thick on a mirror, with no reflection at its front, absorbs 11.5. With only the radiative loss of a perfect absorber with that gap, a film's efficiency would be 16.0%.", "The remaining notes are on the crystal's structure and ground state.", "Learned potentials relaxed some other structures of this formula and put them higher, and DFT didn't calculate them, so one may still be lower."]}, "run_times": {"this_property": ["HSE06 single point with band energies (12 atoms, 32 k-points, bands at 2 k-points, spin-polarised): 44 s on 16 vCPUs (Intel Xeon).", "PBEsol+U single point (12 atoms, 12 k-points, spin-polarised): 6 s on 4 vCPUs (Intel Xeon 6975P-C).", "HSE06 single point (12 atoms, 32 k-points, spin-polarised): 20 s on 16 vCPUs (AMD EPYC).", "r²SCAN single point with independent-particle optics (12 atoms, 250 k-points, 174 bands, k·p interpolation between the k-points, spin-polarised): 76 s on 16 vCPUs (AMD EPYC).", "r²SCAN single point with independent-particle optics (12 atoms, 250 k-points, 1 k-point for the optics, 65 empty bands, spin-polarised): 36 s on 16 vCPUs (AMD EPYC).", "Together these used 47 vCPU-minutes."]}}